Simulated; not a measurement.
{"material": "amorphous SiO₂/largely crystalline HfO₂ with an oxide layer of Li, at 3.6×10¹⁴ cations/cm²", "family": "thinner and thicker dipole layers between amorphous silica and largely crystalline hafnia", "design": {"dopant": "Li", "codopant": null, "share": 50, "cations": 4}, "added_cations_1e14_per_cm2": {"Li": 3.63}, "method": "Learned potentials made this structure. NEP89 quenched the two films, and PET-MAD relaxed them, and then, with every mass set to 25 u, melted the middle of the stack at 5000 K, held it at 3200 K for 4.5 ps, cooled it to 1400 K in 9 ps and then to 100 K, and relaxed it. r²SCAN at 500 eV (PAW, Γ point, dipole correction) then relaxed it for up to 12 steps, towards 0.12 eV/Å. Atoms tagged 0 stayed where the potentials put them, and those tagged 2 moved as one body. The undoped stacks' and crystalline oxides' values were calculated beforehand in the DFT code, with the same PAW files. A threshold shift is the vacuum step of a blank, which is the same stack with a layer of HfO₂, less this stack's. The blank's layer has as many cations as this one. What HSE06 adds to the blank is taken from a blank with eight. No cell was tested for whether bonds still join the silica to the hafnia.", "check_against_measurements": "At this dose the method failed its check. With La, Al and Y, mean shifts from the blank were 0.165 V off, where predicting no shift gives 0.166, though the three came out in the measured order. From the stack with no layer, which wasn't the check's zero, they were 0.05 V off. The measured values were interpolated or scaled from other doses, and the other elements and quantities are unchecked at this one. No measured shift was compared for Li.", "limits": "There is no silicon channel, gate metal or fixed charge, and the layer was put at the interface by hand. The potentials have no explicit long-range electrostatics. PET-MAD's energies favour large dipoles more than r²SCAN's do, so it probably exaggerates differences between layers. The slab's free faces can set its gap. The melt's height is fixed by an assumed volume for each oxide, which the added thickness mostly repeats.", "note": "This is one small glass. Its step scatters from glass to glass by 0.6 to 1.2 V, depending on the layer, so only the mean of many is a prediction. A state's shares are as the DFT code divides it among the atoms, and another division would give other shares.", "zero_of_the_shifts": "The blank only adds HfO₂ to HfO₂, which should shift nothing, yet its vacuum step lies 0.21 ± 0.05 V from that of the stack with no layer, for an unknown cause. So the zero of these shifts is unsure by about that much, and those from the blank were mostly more negative than the measured ones.", "threshold_shift_of_all_cells_V": {"mean": -0.721, "standard_error": 0.085, "cells": 127, "mean_from_the_stack_with_no_layer": -0.509}, "r2SCAN": {"vacuum_step_hafnia_less_silica_eV": 0.655, "slab_gap_eV": 3.419, "highest_filled_state_shares": {"O": 0.95, "Si": 0.0, "Hf": 0.05, "Li": 0.0}, "lowest_empty_state_shares": {"O": 0.59, "Si": 0.41, "Hf": 0.0, "Li": 0.01}, "threshold_shift_V": -2.01, "largest_force_left_eV_per_angstrom": 0.27, "dopants": {"Li": {"effective_coordination_number": 3.18, "oxygen_bond_angstrom": 1.946, "share_of_its_oxygens_on_Si": 0.67, "share_of_its_oxygens_on_Hf": 0.53}}, "Si_O_Si_bridges": 44, "oxygens_on_one_Si": 8, "O_O_bonds": 0}, "structure_from_the_learned_potentials": {"cell_angstrom": [10.5, 10.5, 27.0], "elements": "O O O O O O Si Si O Si Si O Si Si O O O Si O O O O O Si O Si O O O O O O Si O O Si Si Si O Si O O O O Si O O O Si O O Si Si Si O Si O O O Si O Si O O O Si O O O Si O O O Hf O Hf O O Hf O O O O O Hf Hf O O O O O O Hf O Hf O O O O Hf O O O O O O Hf Hf Hf Hf O O Hf O O O Hf Hf O O O Hf O O O Hf Hf Hf O Hf O O O Hf Hf O O Hf O O O O O Hf Li Li Li O O Li", "tags": "010010110101110000001111100001100101110110010101000011100010001111111111211221122212122212112112111122211112121122222122212122222121121112112111111111", "positions_angstrom": [[6.141, 8.973, 7.48], [9.482, 3.368, 13.105], [9.391, 1.949, 9.24], [10.166, 5.298, 6.434], [1.232, 7.703, 9.942], [6.963, 2.756, 8.592], [8.312, 3.22, 9.431], [0.173, 2.366, 13.427], [1.742, 6.793, 5.662], [4.773, 8.753, 10.566], [8.683, 5.002, 7.04], [8.533, 0.097, 11.275], [8.037, 3.913, 12.636], [4.057, 7.889, 13.18], [5.403, 3.307, 6.634], [3.148, 7.397, 7.838], [1.824, 9.548, 8.163], [3.17, 6.574, 6.434], [3.683, 3.306, 8.612], [4.172, 9.455, 9.229], [6.222, 9.336, 10.911], [8.13, 5.546, 12.668], [0.275, 9.091, 14.476], [3.693, 3.544, 10.3], [4.653, 7.131, 10.191], [0.199, 6.823, 6.184], [8.494, 9.266, 6.756], [4.538, 7.1, 5.706], [6.724, 8.22, 5.184], [3.479, 2.135, 11.078], [2.415, 4.586, 13.694], [7.877, 6.436, 6.818], [0.592, 8.653, 8.75], [2.585, 4.702, 10.828], [10.077, 9.801, 9.233], [8.993, 0.394, 9.745], [0.411, 7.496, 11.36], [7.37, 9.675, 12.041], [7.638, 0.006, 8.994], [8.102, 6.732, 11.594], [5.604, 7.718, 13.548], [3.407, 5.007, 6.686], [8.854, 4.558, 8.613], [1.105, 6.361, 12.285], [5.357, 8.448, 6.123], [9.514, 6.903, 10.823], [4.016, 9.436, 6.465], [3.206, 8.354, 14.456], [8.147, 7.855, 5.974], [7.968, 3.675, 6.354], [6.979, 1.038, 6.647], [7.304, 10.127, 7.468], [2.676, 1.712, 12.492], [5.565, 5.776, 10.059], [6.961, 10.334, 13.424], [4.506, 4.257, 7.601], [0.11, 7.644, 7.586], [5.345, 5.358, 8.514], [7.951, 8.147, 12.377], [3.329, 9.028, 7.913], [9.567, 7.525, 5.206], [6.842, 2.643, 6.982], [7.952, 3.486, 11.004], [10.144, 0.808, 13.351], [3.874, 8.915, 11.896], [0.654, 9.99, 13.21], [5.052, 4.386, 10.767], [3.664, 6.46, 12.511], [7.019, 6.295, 10.466], [2.467, 5.413, 12.355], [6.977, 3.457, 13.757], [3.588, 2.115, 13.744], [10.395, 3.522, 21.814], [3.528, 9.135, 16.298], [1.692, 10.064, 16.355], [10.394, 10.213, 20.288], [5.144, 9.095, 20.001], [6.911, 5.425, 18.007], [4.998, 6.155, 17.594], [5.143, 6.373, 19.802], [5.144, 3.843, 19.992], [6.892, 3.524, 21.811], [6.753, 2.59, 17.626], [8.644, 9.098, 19.995], [5.277, 1.154, 17.527], [6.894, 4.962, 20.282], [10.396, 6.329, 21.753], [10.392, 1.08, 21.765], [8.615, 3.123, 16.172], [1.643, 9.093, 19.996], [10.363, 5.067, 18.139], [3.397, 5.114, 18.263], [1.643, 7.621, 21.385], [3.496, 10.49, 18.157], [3.357, 3.498, 15.33], [8.645, 3.848, 19.999], [8.872, 0.342, 16.062], [2.09, 0.196, 12.805], [8.415, 8.139, 16.323], [6.802, 7.738, 15.116], [5.151, 1.122, 19.804], [8.644, 6.375, 19.799], [3.391, 8.769, 21.816], [6.896, 0.105, 18.137], [3.18, 7.52, 17.455], [4.983, 10.414, 15.958], [6.696, 3.824, 15.833], [1.644, 2.374, 21.39], [8.819, 6.317, 17.209], [5.143, 7.622, 21.388], [1.82, 4.908, 16.168], [0.01, 2.319, 17.769], [10.396, 4.96, 20.282], [3.394, 6.326, 21.757], [1.648, 6.37, 19.799], [10.392, 8.77, 21.812], [3.394, 10.207, 20.287], [10.166, 9.307, 16.396], [6.893, 6.33, 21.756], [6.894, 8.771, 21.814], [8.645, 1.128, 19.804], [1.641, 1.036, 17.742], [1.646, 3.841, 19.995], [7.242, 5.912, 15.562], [3.395, 3.52, 21.812], [3.395, 4.959, 20.282], [8.643, 7.625, 21.384], [5.145, 2.376, 21.386], [3.396, 1.078, 21.757], [8.524, 1.468, 17.655], [1.64, 1.121, 19.807], [0.151, 7.54, 17.362], [4.783, 4.899, 15.993], [6.894, 10.213, 20.289], [0.024, 3.778, 16.381], [10.345, 10.349, 18.181], [9.783, 5.529, 15.68], [8.644, 2.375, 21.391], [5.436, 7.833, 16.489], [2.832, 2.374, 16.899], [6.898, 1.08, 21.764], [0.816, 2.653, 14.879], [5.204, 2.458, 15.704], [1.679, 6.212, 17.722], [0.913, 5.805, 14.589], [8.37, 0.666, 14.316], [2.79, 6.596, 9.639], [0.341, 8.965, 11.974], [1.292, 2.55, 12.277], [5.276, 1.023, 14.358]]}, "structure_after_r2SCAN": {"cell_angstrom": [10.5, 10.5, 27.0], "elements": "O O O O O O Si Si O Si Si O Si Si O O O Si O O O O O Si O Si O O O O O O Si O O Si Si Si O Si O O O O Si O O O Si O O Si Si Si O Si O O O Si O Si O O O Si O O O Si O O O Hf O Hf O O Hf O O O O O Hf Hf O O O O O O Hf O Hf O O O O Hf O O O O O O Hf Hf Hf Hf O O Hf O O O Hf Hf O O O Hf O O O Hf Hf Hf O Hf O O O Hf Hf O O Hf O O O O O Hf Li Li Li O O Li", "tags": "010010110101110000001111100001100101110110010101000011100010001111111111211221122212122212112112111122211112121122222122212122222121121112112111111111", "positions_angstrom": [[6.141, 8.973, 7.48], [9.108, 2.805, 13.07], [9.391, 1.949, 9.24], [10.166, 5.298, 6.434], [1.251, 7.673, 9.897], [6.963, 2.756, 8.592], [8.306, 3.211, 9.412], [0.058, 2.214, 13.391], [1.742, 6.793, 5.662], [4.88, 8.773, 10.512], [8.683, 5.002, 7.04], [8.573, 0.042, 11.287], [7.98, 3.845, 12.556], [3.957, 7.982, 12.997], [5.403, 3.307, 6.634], [3.148, 7.397, 7.838], [1.824, 9.548, 8.163], [3.17, 6.574, 6.434], [3.683, 3.306, 8.612], [4.172, 9.455, 9.229], [6.391, 9.218, 10.798], [8.555, 5.378, 12.49], [0.395, 8.816, 14.345], [3.58, 3.591, 10.268], [4.739, 7.163, 10.158], [0.199, 6.823, 6.184], [8.494, 9.266, 6.756], [4.538, 7.1, 5.706], [6.724, 8.22, 5.184], [3.352, 2.192, 11.032], [2.596, 4.584, 13.37], [7.877, 6.436, 6.818], [0.592, 8.653, 8.75], [2.442, 4.772, 10.634], [10.077, 9.801, 9.233], [8.999, 0.39, 9.746], [0.332, 7.46, 11.242], [7.483, 9.494, 11.978], [7.638, 0.006, 8.994], [8.186, 6.592, 11.516], [5.448, 7.494, 13.315], [3.407, 5.007, 6.686], [8.854, 4.558, 8.613], [0.783, 6.22, 12.188], [5.357, 8.448, 6.123], [9.432, 7.019, 10.567], [4.016, 9.436, 6.465], [3.141, 8.524, 14.25], [8.147, 7.855, 5.974], [7.968, 3.675, 6.354], [6.979, 1.038, 6.647], [7.304, 10.127, 7.468], [2.56, 1.735, 12.432], [5.539, 5.75, 10.071], [7.049, 10.009, 13.423], [4.506, 4.257, 7.601], [0.11, 7.644, 7.586], [5.345, 5.358, 8.514], [7.994, 7.96, 12.381], [3.329, 9.028, 7.913], [9.567, 7.525, 5.206], [6.842, 2.643, 6.982], [7.855, 3.434, 10.939], [10.23, 0.6, 13.44], [4.039, 9.132, 11.819], [0.763, 9.848, 13.159], [4.913, 4.432, 10.792], [3.169, 6.821, 12.127], [7.015, 6.125, 10.519], [2.269, 5.485, 12.156], [6.773, 3.735, 13.582], [3.421, 2.163, 13.697], [10.326, 3.804, 21.47], [3.466, 9.48, 16.029], [1.598, 10.426, 15.949], [10.324, 10.495, 19.944], [5.074, 9.377, 19.657], [6.814, 5.676, 17.658], [4.896, 6.529, 17.281], [5.073, 6.655, 19.458], [5.075, 4.125, 19.648], [6.822, 3.806, 21.467], [6.708, 2.896, 17.403], [8.574, 9.38, 19.652], [5.238, 1.454, 17.261], [6.824, 5.244, 19.938], [10.326, 6.611, 21.41], [10.322, 1.362, 21.421], [8.54, 3.508, 15.916], [1.573, 9.375, 19.653], [10.308, 5.38, 17.808], [3.315, 5.439, 17.914], [1.573, 7.903, 21.041], [3.407, 10.785, 17.806], [3.316, 3.821, 15.145], [8.575, 4.13, 19.656], [8.812, 0.663, 15.769], [2.098, 0.162, 12.657], [8.335, 8.46, 16.015], [6.713, 8.096, 14.782], [5.082, 1.404, 19.46], [8.574, 6.657, 19.455], [3.321, 9.051, 21.472], [6.84, 0.387, 17.801], [3.104, 7.868, 17.186], [4.918, 10.748, 15.644], [6.62, 4.211, 15.692], [1.574, 2.656, 21.046], [8.712, 6.652, 16.911], [5.073, 7.904, 21.044], [1.736, 5.28, 15.788], [-0.073, 2.654, 17.468], [10.326, 5.242, 19.938], [3.324, 6.608, 21.414], [1.578, 6.652, 19.456], [10.322, 9.052, 21.468], [3.324, 10.489, 19.943], [10.086, 9.592, 16.123], [6.823, 6.612, 21.412], [6.824, 9.053, 21.47], [8.575, 1.41, 19.46], [1.539, 1.366, 17.401], [1.576, 4.123, 19.652], [7.189, 6.266, 15.29], [3.325, 3.802, 21.469], [3.325, 5.241, 19.939], [8.573, 7.907, 21.04], [5.076, 2.658, 21.042], [3.326, 1.36, 21.413], [8.476, 1.808, 17.348], [1.57, 1.403, 19.463], [0.057, 7.868, 17.112], [4.707, 5.272, 15.703], [6.824, 10.495, 19.945], [-0.041, 4.148, 16.075], [10.294, 10.642, 17.85], [9.691, 5.889, 15.392], [8.574, 2.657, 21.047], [5.349, 8.199, 16.175], [2.709, 2.769, 16.705], [6.828, 1.362, 21.421], [0.698, 2.806, 14.722], [5.12, 2.817, 15.546], [1.611, 6.542, 17.395], [0.525, 6.802, 14.421], [8.271, 0.835, 14.037], [2.86, 6.681, 9.764], [0.346, 8.918, 11.877], [1.106, 2.464, 12.184], [5.042, 1.458, 14.254]]}, "run_times": ["melt and quench of 2 cells with the learned potential PET-MAD, 64 runs (150 atoms): 2,123 to 4,184 s each on 4 vCPUs (AMD EPYC, Intel Xeon).", "r²SCAN relaxation, 127 runs (150 atoms): 63 to 584 s each on 16 vCPUs (AMD EPYC, Intel Xeon).", "HSE06 single point, 4 runs (150 atoms): 293 to 664 s each on 16 vCPUs (AMD EPYC)."]}